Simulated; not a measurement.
{"formula": "Mg4SnSi", "space_group": "R-3m", "property": "lattice thermal conductivity", "of": {"temperature_K": 600}, "method": {"name": "the phonons' Boltzmann equation with three-phonon, four-phonon and isotope scattering, and wave-like tunnelling between branches, on forces from r²SCAN", "program": "The DFT code, phono3py 4.13 and FourPhonon 1.3, with our own scripts for the force constants", "known_error": "In our test of r²SCAN near 300 K on 44 crystals that are bonded in three dimensions, it lay typically 13% above single crystals' measured values and 50% above polycrystals', and one in ten was off by a factor of 2."}, "notes": ["Sn and Si are ordered here on sites with like surroundings, over which a real sample may mix them at random. The conductivity is the ordered model's. Scattering by disorder is left out, so the disordered alloy's may be several times lower, above all where it mixes unlike masses.", "The conductivity is a mean over directions, for the perfect lattice as it is at 0 K, whether or not that survives to this temperature.", "The force constants were fitted to the forces in 124 randomly displaced supercells, without the long-range forces of Born charges, for which the crystal's gap in r²SCAN is too narrow.", "The strongest bonds set the cubic forces' share, which says little of a loosely held atom.", "The carriers' medians are weighted by the heat that each mode carries, and that of the free path needn't be the product of the other two. These medians follow whichever modes still carry the heat, so more scattering can raise them.", "Branches are counted from the lowest at each wavevector.", "The phonons' mesh has 2,025 wavevectors, and a listed mode's share of the heat is that of all its equivalent wavevectors together. The modes nearest Γ also stand for the longer waves that the mesh misses, so their shares, and those of the lowest frequencies, depend on the mesh.", "Tunnelling between branches is in the conductivity, and is left out of the shares of the heat and of the medians.", "An element's sites are numbered in the order in which the structure lists them.", "Wavevectors q are in the reciprocal axes of the conventional cell.", "The values leave out spin–orbit coupling.", "The remaining notes are on the crystal's structure and ground state.", "With spin–orbit coupling a gap in r²SCAN is usually too narrow, so it needn't be nearer the real one than the gap without."], "caution": "The crystal's structure or ground state is in some doubt; see the notes after the results.", "structure": {"cell": {"a": 4.636, "c": 22.674}, "sites": [["Mg", "6c", 0, 0, 0.1283], ["Mg", "6c", 0, 0, 0.3788], ["Sn", "3a", 0, 0, 0], ["Si", "3b", 0, 0, 0.5]], "relaxed_in": "r²SCAN", "starting_structure": "a calculated one from the Materials Project"}, "values": {"conductivity_W_per_m_K": 2.6, "conductivity_by_axis_W_per_m_K": {"a": 2.8, "b": 2.8, "c": 2.2}, "isotopically_pure_conductivity_W_per_m_K": 2.6, "conductivity_in_100_nm_grains_W_per_m_K": 2.0, "conductivity_by_axis_within_one_100_nm_grain_W_per_m_K": {"a": 2.2, "b": 2.2, "c": 1.6}, "frequency_below_which_heat_is_carried_in_100_nm_grains_cm-1": {"50%": 76, "90%": 216}, "percent_of_heat_by_the_lowest_three_branches_in_100_nm_grains": 68, "lattice_thermal_diffusivity_mm2_per_s": 1.5, "isochoric_heat_capacity_MJ_per_m3_K": 1.73, "heat_carriers": {"median_free_path_nm": 15, "median_speed_km_per_s": 2.8, "median_lifetime_ps": 5.2, "percent_of_heat_capacity_that_carries_half_the_heat": 1.2}, "frequency_below_which_heat_is_carried_cm-1": {"50%": 64, "90%": 203}, "percent_of_heat_by_frequency_cm-1": {"0 to 25": 9, "25 to 50": 28, "50 to 75": 22, "75 to 100": 14, "100 to 125": 6, "125 to 150": 4, "150 to 175": 2, "175 to 200": 3, "200 to 225": 5, "225 to 250": 3, "over 250": 3}, "percent_of_heat_by_branch": {"1": 24, "2": 25, "3": 26, "4": 5, "5": 5, "6": 1, "7 to 18": 15}, "modes_that_carry_the_most_heat": [{"branch": 3, "at": "q = (1/15, 0, 0)", "equivalent_wavevectors": 6, "frequency_cm-1": 32, "speed_km_per_s": 5.7, "lifetime_ps": 20, "percent_of_heat": 4.4}, {"branch": 2, "at": "q = (1/15, 0, 0)", "equivalent_wavevectors": 6, "frequency_cm-1": 21, "speed_km_per_s": 3.7, "lifetime_ps": 44, "percent_of_heat": 4.1}, {"branch": 3, "at": "q = (0, 0, 1/3)", "equivalent_wavevectors": 2, "frequency_cm-1": 30, "speed_km_per_s": 6.0, "lifetime_ps": 33, "percent_of_heat": 2.6}, {"branch": 1, "at": "q = (1/15, 0, 0)", "equivalent_wavevectors": 6, "frequency_cm-1": 19, "speed_km_per_s": 3.4, "lifetime_ps": 32, "percent_of_heat": 2.5}, {"branch": 3, "at": "q = (1/15, 0, 1/3)", "equivalent_wavevectors": 6, "frequency_cm-1": 43, "speed_km_per_s": 5.5, "lifetime_ps": 14, "percent_of_heat": 2.5}, {"branch": 3, "at": "q = (0, 1/15, 1/3)", "equivalent_wavevectors": 6, "frequency_cm-1": 44, "speed_km_per_s": 5.5, "lifetime_ps": 12, "percent_of_heat": 2.2}, {"branch": 3, "at": "q = (1/15, 1/15, 1/3)", "equivalent_wavevectors": 12, "frequency_cm-1": 60, "speed_km_per_s": 4.8, "lifetime_ps": 7.5, "percent_of_heat": 1.6}, {"branch": 2, "at": "q = (1/15, 0, 1/3)", "equivalent_wavevectors": 6, "frequency_cm-1": 27, "speed_km_per_s": 3.5, "lifetime_ps": 21, "percent_of_heat": 1.5}], "heat_capacity_weighted_anharmonic_linewidth_percent_of_frequency": 3.5, "cubic_forces_at_classical_thermal_displacements_percent_of_harmonic": 30, "four_phonon_percent_of_heat_carrying_phonons_scattering": 10, "tunnelling_percent_of_conductivity": 8}, "ground_state": {"method": "r²SCAN", "program": "dft", "energy_above_hull_meV_per_atom": 20, "magnetic_order": "none"}, "notes_on_the_results": {"notes": ["The conductivity would be 11% higher without four-phonon scattering, and 1% lower in the relaxation-time approximation.", "Our own correction for the longest sound waves, which phono3py's mesh samples poorly, gives 10% of the conductivity.", "The grains' walls are taken to scatter every phonon. The conductivity in grains includes 0.22 W/(m K) of tunnelling, which was calculated again with the walls' scattering added to the modes' widths. The values by axis within one grain include tunnelling.", "Tunnelling isn't calculated again for the mean values without four-phonon scattering and with one isotope of each element, but is held at 0.22 W/(m K).", "By the fitted force constants, the lowest optical mode at Γ is 87 cm⁻¹, moving the atoms mostly perpendicular to c, with 45% of its kinetic energy on Mg (41% on Mg1), 29% on Sn and 26% on Si; and the lowest mode of the waves that double the cell, at q = (0, 0, 3/2), is 55 cm⁻¹, moving the atoms mostly perpendicular to c, with 77% of its kinetic energy on Sn and 23% on Mg (23% on Mg2). A mode can be low because its atoms are heavy, so these shares needn't show which atom is held most loosely.", "A separate calculation of its harmonic spectrum, by frozen waves, found no imaginary mode at its own wavevectors.", "The remaining notes are on the crystal's structure and ground state.", "In r²SCAN, a gap as narrow as this crystal's is often half the real one, or less."]}, "run_times": {"this_property": ["Drawing of randomly displaced supercells: 1 s on 4 vCPUs (AMD EPYC).", "r²SCAN single point, 110 runs: from 5 s (18 atoms, 54 k-points) to 29 s (30 atoms, 80 k-points) on 16 vCPUs, summing to 20 min.", "r²SCAN single point, 18 runs (18 atoms): from 23 s (3×3×3 k-mesh) to 53 s (36 k-points) on 4 vCPUs (Intel Xeon), summing to 9.2 min.", "phono3py and FourPhonon, phonon Boltzmann transport with three-phonon scattering and randomly sampled four-phonon processes, after a fit of force constants to given forces (6 atoms, 2,025 three-phonon q-points): 3.7 min on 16 vCPUs (AMD EPYC).", "Together these used 6.9 vCPU-hours."]}}